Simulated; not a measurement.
{"formula": "La3Ni2Si2N3", "space_group": "I4/mmm", "property": "relaxed structure and formation energy", "method": {"name": "r²SCAN", "program": "dft", "known_error": "On compounds other than oxides and halides in our tests, it missed measured formation enthalpies by 0.06 eV per atom and volumes by 1.6% on average. Its competing phases and elements may have used any of our builds. Put on one zero, their energies agreed within 0.13 meV per atom in nine of ten, but about one magnetic run in fifty ended in another state."}, "notes": ["A learned potential took the relaxation's first steps, and DFT finished it. No distortion of lower symmetry was looked for, except any that an order of spins or orbitals brings, so the crystal may be unstable against one.", "The hull is built from a list of measured and predicted phases of these elements, in the same method. Most of those were relaxed by a learned potential and then loosely by DFT, which in a few left the potential's cell as it was.", "In our tests the cohesive energies of 22 transition metals missed by 0.4 eV per atom on average, and a compound carries its elements' errors in proportion.", "The states at the Fermi level are averaged over about 0.1 eV.", "A label such as La1 counts that element's sites, in the structure's order.", "Our list of phases has no other structure of this formula, so none was compared."], "values": {"formation_energy_eV_per_atom": -1.268, "energy_above_hull_meV_per_atom": 0, "cohesive_energy_eV_per_atom": 5.75, "band_gap_eV": 0.0, "states_at_fermi_level_per_eV_per_atom": 0.37, "unenhanced_sommerfeld_coefficient_mJ_per_K2_per_mol_of_atoms": 0.88, "density_g_per_cm3": 6.59, "volume_Å3_per_atom": 15.94, "magnetic_order": "none", "dimensions_of_bonding": 3, "is_polar": false, "nearest_neighbours_Å": {"Si–N": 1.76, "Ni–Si": 2.27, "La–N": 2.49}, "neighbours": {"La1": "6 N (2 at 2.49 and 4 at 2.69 Å) and 12 La (8 at 3.76 and 4 at 3.81 Å) [LaN₆ octahedron]", "La2": "5 N (1 at 2.63 and 4 at 2.69 Å), 4 Si at 3.15 Å, 4 Ni at 3.45 Å and 8 La (4 at 3.76 and 4 at 3.81 Å)", "Ni": "4 Si at 2.27 Å and 4 Ni at 2.69 Å", "Si": "1 N at 1.76 Å, 4 Ni at 2.27 Å and 4 La at 3.15 Å", "N1": "6 La (2 at 2.63 and 4 at 2.69 Å) [NLa₆ octahedron]", "N2": "1 Si at 1.76 Å and 5 La (1 at 2.49 and 4 at 2.69 Å) [NSiLa₅ octahedron]"}, "shortest_distances_of_other_pairs_Å": {"Si–Si": 3.67}, "lowest_mixture_of_other_formulas": [{"formula": "LaNiSiN", "space_group": "P4/nmm", "share_of_atoms": 0.8, "formation_energy_eV_per_atom": -1.196, "structure_is_from": "Alexandria"}, {"formula": "LaN", "space_group": "I4mm", "share_of_atoms": 0.2, "formation_energy_eV_per_atom": -1.531, "structure_is_from": "our own calculations"}], "energy_above_that_mixture_meV_per_atom": -5}, "structure": {"cell": {"a": 3.806, "c": 22.01}, "sites": [["La", "2a", 0, 0, 0], ["La", "4e", 0, 0, 0.3807], ["Ni", "4d", 0, 0.5, 0.25], ["Si", "4e", 0, 0, 0.1935], ["N", "2b", 0, 0, 0.5], ["N", "4e", 0, 0, 0.1134]], "relaxed_in": "r²SCAN", "before_relaxation": {"source": "a calculated one from the Open Quantum Materials Database", "space_group": "I4/mmm", "cell": {"a": 3.803, "c": 22.06}, "sites": [["La", "2a", 0, 0, 0], ["La", "4e", 0, 0, 0.3813], ["Ni", "4d", 0, 0.5, 0.25], ["Si", "4e", 0, 0, 0.1926], ["N", "2b", 0, 0, 0.5], ["N", "4e", 0, 0, 0.1125]]}}, "notes_on_the_results": {"notes": ["Through its 6 N, La1 shares edges with 12 La, and corners with 4 La (La–N–La 180°). Through its 5 N, La2 shares edges with 8 La, and corners with 5 La (La–N–La 174 to 180°). That count leaves out Ni and Si.", "The formation energy is relative to double hcp La, ferromagnetic fcc Ni, diamond Si and N₂ molecules.", "The LaN in the mixture lies 12 meV per atom below a measured form, which is in space group Fm-3m (COD 1537959).", "The relaxed crystal is itself among the listed phases, one from OQMD.", "No lower state came from starting with parallel or opposed spins. The first, coarse run had moments, which died in the relaxation."]}, "run_times": {"relaxation_and_ground_state": ["The learned potential PET-OMat, first guess at the structure, which DFT may not use (10 atoms): 7 s on 4 vCPUs (Intel Xeon).", "r²SCAN single point, 8 runs: from 5 s (10 atoms, 200 k-points, light settings) to 16 s (20 atoms, 100 k-points, spin-polarised, light settings) on 4 vCPUs, summing to 90 s.", "r²SCAN single point (10 atoms, 243 k-points, spin-polarised, light settings): 3 s on one H100 GPU.", "r²SCAN single point, 2 runs (20 atoms, 100 k-points, spin-polarised, light settings): 6 to 7 s each on 16 vCPUs (AMD EPYC).", "r²SCAN relaxation (10 atoms, 256 k-points, spin-polarised, 5 steps): 7 s on 16 vCPUs (AMD EPYC).", "r²SCAN relaxation, 2 runs (10 atoms): 22 s (675 k-points, 3 steps) and 23 s (256 k-points, spin-polarised, 5 steps) on 4 vCPUs (Intel Xeon 6975P-C).", "r²SCAN single point with band energies (10 atoms, 288 k-points, bands at 152 k-points): 52 s on 4 vCPUs (Intel Xeon Platinum 8259CL).", "Together these used 18 vCPU-minutes and 3 s of an H100."]}}